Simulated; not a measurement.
{"material": "amorphous Sb₃₈Ge₂₀Te₂₃Se₁₉", "family": "infrared chalcogenide glasses", "design": {"base": "Sb", "second": "Se", "second_percent": 19, "third": "Ge", "third_percent": 20, "fourth": "Te", "fourth_percent": 23}, "nominal_atomic_percent": {"Ge": 20.0, "Sb": 38.0, "Se": 19.0, "Te": 23.0}, "method": "One cell of this glass, which learned potentials quenched from the melt and DFT then relaxed. One cell's values scatter about the glass's. The melts were cooled under a load, which was chosen to bring six trial glasses near their measured densities. So fast a quench leaves more disorder than a real glass has, and the composition may really crystallise or unmix. VASP then calculated the cells in r²SCAN+rVV10 at one k-point, without spin. A cell counts as relaxed if no force is over 0.15 eV/Å. A learned potential proposes how the ions follow a strain or a field, and directions in which it slides are pinned. That can leave one cell's modulus a fifth too high. The moduli are Voigt's averages, an upper bound. Neighbours are counted within 0.4 Å of the sum of their covalent radii but not across four-membered rings, and their means are over the atoms. The mean bond length averages each kind of bond's median. The formation energy is from the elements' crystals and molecules, whose runs had their own cutoff and k-meshes, with no correction. The electrons' responses are plain r²SCAN's. The spectrum is of independent electrons on a finer mesh, with the empty bands raised by HSE06's shift. Tauc's line is fitted where α is 100,000 to 400,000 per cm. The index is at 1550 nm, from that spectrum alone. The index leaves out the defects' absorption, below the Tauc gap or under 0.25 eV in r²SCAN. A nearly gapless cell's index can be a fifth from the others'.", "check_against_measurements": {"summary": "Against measurements on chalcogenide films and glasses, this method's mean error, and its root-mean-square error in a change, were: density 3% low and 4% (32 cases, and 1 with no value); Young's modulus 14% low and 20% (32 cases); index 7% high and 11% (18 cases); dielectric constant κ 4% high and 24% (8 cases, and 2 with no value); Tauc gap 22% low and 29% (27 cases). Over amorphous materials of all sorts, they were 1% high and 2% for 50 bond lengths, and 1% high and 13% for 53 coordination numbers. Between like materials the Tauc gap did no better than predicting no change. There were too few cases to judge dielectric constant κ. No formation energy or thermal conductivity was compared.", "properties": {"density": {"bar": "met", "least_change_taken_as_resolved": "10%"}, "Young's modulus": {"bar": "missed, with an error in a change of 20%, against a bar of 13% and 44% for predicting no change", "least_change_taken_as_resolved": "22%"}, "refractive index": {"bar": "missed, with an error in a change of 11%, against a bar of 3.5% and 22% for predicting no change", "least_change_taken_as_resolved": "13%"}, "mean bond length": {"bar": "missed, with an error in a change of 2.7% among films, against a bar of 2% and 22% for predicting no change", "least_change_taken_as_resolved": "4%"}, "mean coordination number": {"bar": "missed, with an error in a change of 13% (15% among films), against a bar of 10% and 69% for predicting no change", "least_change_taken_as_resolved": "17%"}}, "failed": {"Tauc gap, between like materials": "an error in a change of 29%, against a bar of 9% and 24% for predicting no change"}}, "atoms_in_the_cell": {"Ge": 20, "Sb": 38, "Se": 19, "Te": 23}, "density_g_per_cm3": 5.574, "youngs_modulus_gpa": 25.601, "mean_coordination": 2.9, "mean_bond_length_angstrom": 2.731, "formation_energy_ev_per_atom": 0.001, "bulk_modulus_gpa": 20.639, "shear_modulus_gpa": 9.898, "failures": [], "structure_from_the_learned_potential": {"cubic_cell_side_angstrom": 14.611, "positions_angstrom": {"Ge": [[1.069, 1.447, 8.384], [3.679, 3.919, 2.506], [4.455, 7.447, 12.547], [12.58, 6.533, 8.242], [13.291, 10.229, 11.014], [10.206, 8.363, 10.442], [7.952, 8.404, 6.712], [1.377, 8.003, 3.874], [5.679, 9.916, 3.398], [14.269, 12.092, 9.474], [8.353, 5.657, 8.675], [12.757, 9.672, 0.937], [2.425, 11.727, 4.431], [0.175, 3.649, 9.236], [7.075, 11.871, 6.163], [3.93, 9.905, 5.204], [2.418, 3.29, 5.541], [11.358, 8.877, 2.859], [2.561, 9.993, 10.713], [12.101, 9.394, 13.132]], "Sb": [[7.795, 11.947, 13.461], [9.646, 11.154, 6.009], [12.303, 8.834, 5.413], [10.639, 1.475, 0.673], [3.919, 7.3, 1.98], [1.418, 1.452, 12.364], [4.736, 13.223, 10.252], [8.085, 0.369, 3.668], [10.681, 6.31, 2.486], [7.43, 14.01, 7.694], [8.93, 12.378, 9.509], [9.335, 10.61, 3.191], [11.964, 0.175, 13.048], [13.687, 12.152, 1.118], [0.216, 4.129, 11.938], [9.376, 13.467, 1.585], [8.984, 14.312, 11.661], [7.001, 2.146, 9.19], [3.806, 4.813, 9.334], [6.663, 11.15, 10.874], [6.774, 6.946, 1.229], [12.956, 6.833, 13.127], [9.778, 1.888, 9.864], [3.48, 11.828, 12.555], [13.777, 1.953, 6.119], [5.18, 3.171, 13.398], [13.438, 5.486, 2.693], [6.516, 4.381, 5.248], [3.469, 9.155, 14.429], [12.059, 0.167, 7.813], [9.704, 14.106, 5.897], [9.472, 4.058, 11.751], [6.214, 0.602, 11.712], [4.071, 0.218, 3.53], [9.442, 2.925, 3.495], [6.161, 9.776, 0.709], [12.715, 3.501, 0.112], [2.451, 14.0, 5.839]], "Se": [[14.01, 6.778, 4.959], [1.55, 5.31, 8.149], [11.623, 9.784, 9.223], [11.727, 12.37, 13.949], [2.208, 2.12, 3.098], [11.335, 6.282, 10.446], [3.537, 5.286, 4.469], [2.608, 5.325, 0.902], [2.638, 8.131, 5.994], [10.746, 6.011, 14.485], [3.202, 1.775, 14.277], [7.528, 8.511, 4.068], [9.788, 9.273, 12.604], [12.25, 3.179, 12.164], [6.916, 4.488, 10.522], [12.624, 4.005, 8.262], [8.029, 8.01, 9.59], [6.411, 6.303, 7.148], [6.195, 12.253, 3.962]], "Te": [[14.249, 0.988, 0.131], [4.381, 8.178, 10.045], [4.871, 2.363, 6.322], [0.177, 10.494, 3.976], [8.425, 2.433, 13.875], [6.061, 3.365, 1.636], [10.478, 6.769, 6.299], [2.973, 12.631, 2.039], [6.858, 6.624, 13.077], [0.747, 12.302, 12.871], [5.969, 13.766, 14.436], [8.906, 3.154, 6.298], [11.647, 12.799, 3.182], [0.483, 8.327, 10.9], [3.311, 1.937, 9.874], [14.075, 0.104, 10.13], [13.171, 12.323, 7.077], [5.448, 10.198, 7.325], [0.103, 14.503, 4.406], [1.974, 11.345, 8.543], [14.503, 7.712, 0.852], [12.252, 2.596, 3.674], [3.146, 5.117, 12.116]]}}, "structure_relaxed_by_dft": {"cubic_cell_side_angstrom": 14.632, "positions_angstrom": {"Ge": [[0.938, 1.384, 8.344], [3.698, 3.859, 2.53], [4.479, 7.397, 12.536], [12.582, 6.502, 8.16], [13.277, 10.374, 11.001], [10.249, 8.397, 10.483], [7.945, 8.433, 6.706], [1.332, 7.949, 3.907], [5.739, 9.857, 3.416], [14.241, 12.17, 9.421], [8.393, 5.693, 8.75], [12.812, 9.73, 0.952], [2.505, 11.653, 4.363], [0.053, 3.582, 9.217], [7.091, 11.863, 6.217], [3.956, 9.809, 5.184], [2.581, 2.994, 5.541], [11.384, 8.88, 2.822], [2.624, 10.123, 10.785], [12.112, 9.55, 13.154]], "Sb": [[7.73, 12.048, 13.576], [9.699, 11.162, 6.22], [12.293, 8.841, 5.363], [10.532, 1.361, 0.632], [3.857, 7.226, 1.987], [1.312, 1.419, 12.556], [4.733, 13.372, 10.442], [8.091, 0.425, 3.688], [10.8, 6.319, 2.318], [7.379, 14.032, 7.773], [8.919, 12.369, 9.587], [9.454, 10.691, 3.312], [11.824, 0.012, 12.961], [13.678, 12.262, 1.096], [0.049, 4.09, 11.916], [9.245, 13.456, 1.588], [9.081, 14.31, 11.746], [6.98, 2.238, 9.275], [3.687, 4.739, 9.218], [6.597, 11.242, 10.954], [6.689, 6.709, 1.34], [13.135, 6.99, 13.056], [9.746, 1.863, 9.92], [3.525, 11.911, 12.707], [13.91, 1.967, 6.034], [5.031, 3.265, 13.288], [13.602, 5.509, 2.613], [6.66, 4.443, 5.226], [3.578, 9.096, 14.438], [12.044, 0.28, 7.718], [9.659, 14.119, 5.946], [9.58, 4.119, 11.742], [6.23, 0.813, 11.826], [4.211, 0.128, 3.504], [9.49, 2.954, 3.345], [6.291, 9.603, 0.724], [12.653, 3.406, 0.212], [2.541, 13.92, 5.814]], "Se": [[13.983, 6.724, 5.006], [1.422, 5.241, 8.107], [11.635, 9.835, 9.227], [11.603, 12.285, 14.056], [2.298, 1.985, 3.099], [11.41, 6.322, 10.456], [3.439, 5.153, 4.527], [2.573, 5.227, 0.914], [2.58, 8.117, 6.033], [10.862, 6.139, 14.361], [3.167, 1.855, 14.361], [7.608, 8.497, 4.101], [9.793, 9.346, 12.613], [12.228, 3.024, 12.193], [6.934, 4.575, 10.576], [12.503, 3.986, 8.264], [8.077, 8.057, 9.63], [6.466, 6.305, 7.186], [6.235, 12.219, 4.001]], "Te": [[14.284, 1.065, 0.261], [4.383, 8.245, 10.066], [5.153, 2.239, 6.139], [0.212, 10.522, 3.943], [8.45, 2.664, 13.937], [6.068, 3.341, 1.616], [10.448, 6.795, 6.256], [3.051, 12.587, 1.986], [6.853, 6.55, 13.175], [0.777, 12.402, 12.978], [5.98, 13.928, 14.558], [9.065, 3.228, 6.199], [11.595, 12.855, 3.186], [0.532, 8.504, 10.997], [3.207, 1.924, 9.766], [13.983, 0.102, 10.181], [13.205, 12.465, 7.003], [5.411, 10.197, 7.332], [0.173, 14.463, 4.419], [1.975, 11.453, 8.604], [14.61, 7.78, 0.787], [12.329, 2.696, 3.562], [3.031, 5.166, 11.994]]}}, "run_times": ["melt and quench on a learned NEP in LAMMPS, and an anneal on PET-MAD-S 1.6, 6 runs (100 atoms): 840 to 1,222 s each on 4 vCPUs (AMD EPYC, Intel Xeon).", "r²SCAN+rVV10 relaxation in VASP, 6 runs (100 atoms): 525 to 1,964 s each on 16 vCPUs (AMD EPYC).", "r²SCAN response to a field in VASP, 3 runs (100 atoms): 1,780 to 8,132 s each on 16 vCPUs (AMD EPYC, Intel Xeon).", "r²SCAN+rVV10 force constants in VASP, 3 runs (100 atoms): 454 to 710 s each on 16 vCPUs (AMD EPYC, Intel Xeon).", "r²SCAN+rVV10 elastic constants in VASP, 6 runs (100 atoms): 807 to 1,702 s each on 16 vCPUs (AMD EPYC, Intel Xeon).", "HSE06 levels in VASP, 4 runs (100 atoms): 152 to 199 s each on 16 vCPUs (Intel Xeon).", "r²SCAN optical spectrum in VASP, 4 runs (100 atoms): 353 to 640 s each on 16 vCPUs (AMD EPYC, Intel Xeon).", "r²SCAN response to a field in VASP, with no result: 7,525 s on 16 vCPUs (Intel Xeon)."]}